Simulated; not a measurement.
{"material": "amorphous Sc₂Ti₂O₇ on GaN", "family": "amorphous insulators on GaN and silicon carbide", "design": {"channel": "GaN", "host": "Ti", "guest": "Sc", "share": 0.5, "nitrogen": 0}, "what": "one periodic stack of amorphous Sc₂Ti₂O₇ and GaN(0001), with two interfaces", "formula": "Ga120Sc20Ti20H18N120O79", "method": "Quenched from the melt with the learned potential PET-MAD, and partly relaxed in r²SCAN with the channel's inner planes held. The barriers use this stack's line-up, HSE06 edges for the channel, and dielectric-dependent PBE0 edges for the vibrating glass. The channel is two mirrored halves, whose backs are capped with hydrogen and face each other across a gap.", "check_against_measurements": {"summary": "Barriers for holes were compared with 18 photoemission values from three groups, mostly of simple oxides on GaN. A change of insulator within one group's values was 0.63 eV off, against 1.03 eV for predicting no change, but among the metal oxides alone it was hardly better than predicting no change. Barriers for electrons failed the same check (1.6 eV off, no better than no change), and oxynitrides, the interface's own dipole and the other properties are unchecked.", "properties": {"barrier for holes": {"bar": "missed, with an error in a change of 0.63 eV, where 0.5 was allowed and predicting no change gives 1.03", "least_change_taken_as_resolved": "0.65 eV"}}, "failed": {"barrier for electrons": "an error in a change of 1.63 eV, against a bar of 0.50 and 1.60 for predicting no change"}}, "known_limit": "Against 12 measured cases on GaN and SiC, ten of this method's conduction edges were within about 0.8 eV, as often high as low. MgO's was about 3 eV too low, and that of an oxide of Al and Ti 1.5 eV too high. So a change in the barrier for electrons between insulators was no better than predicting none.", "caveats": ["By our own rule, a cell is partly crystallised if its cations' strongest Bragg peak is over half a perfect crystal's. Glassy ones have 0.15 to 0.4 of it, and some lie between.", "The hybrid's gaps of these glasses can miss those of real films by about 2 eV either way. Silica's is 9.9 eV against a measured 8.9 (Afanas'ev and Stesmans, 2000), and MgO's barriers on GaN are 2.3 eV for holes and 0.1 for electrons, against a measured 1.2 and 2.8 (Supardan and colleagues, 2019)."], "against_photoemission": "This very pair wasn't compared. In the check's TiO₂ on GaN, the insulator's conduction edge over the channel's valence edge is 0.53 eV above one group's measured value, and the barrier for holes is 0.34 eV above one group's measured value. This design may miss by another amount.", "quench_ps": 13.8, "partly_crystallised": false, "strongest_bragg_peak_of_the_cations": 0.406, "barriers_ev": {"electrons": 0.725, "holes": 1.206}, "r2scan_gap_at_one_k_point_ev": 2.403, "largest_force_left_ev_angstrom": 0.053, "structure_from_learned_potential": {"lattice_angstrom": [[9.567, 5.524, 0.0], [-9.567, 5.524, 0.0], [0.0, 0.0, 45.931]], "sites_fractional": [["Ga", 0.0019, 0.5024, 0.6119], ["Ga", 0.1714, 0.8359, 0.6118], ["Ga", 0.008, 0.0053, 0.6119], ["Ga", 0.1713, 0.3362, 0.6098], ["Ga", 0.3342, 0.6678, 0.6107], ["Ga", 0.3375, 0.1698, 0.6123], ["Ga", 0.501, 0.5027, 0.6098], ["Ga", 0.6693, 0.8345, 0.6085], ["Ga", 0.5039, 0.0039, 0.6094], ["Ga", 0.6699, 0.3381, 0.6118], ["Ga", 0.8376, 0.6689, 0.6109], ["Ga", 0.8388, 0.1712, 0.609], ["N", 0.1678, 0.6689, 0.5972], ["N", 0.3366, 0.0024, 0.5972], ["N", 0.1716, 0.17, 0.5967], ["N", 0.3343, 0.5027, 0.5958], ["N", 0.5011, 0.8347, 0.5966], ["N", 0.5016, 0.3357, 0.5972], ["N", 0.6712, 0.6688, 0.5964], ["N", 0.8395, 0.0024, 0.5968], ["N", 0.6704, 0.1705, 0.5965], ["N", 0.838, 0.5042, 0.5966], ["N", 0.0049, 0.8369, 0.5976], ["N", 0.0045, 0.3375, 0.5969], ["Ga", 0.1664, 0.6668, 0.5547], ["Ga", 0.3332, 0.0003, 0.5546], ["Ga", 0.1675, 0.1669, 0.5545], ["Ga", 0.3333, 0.5003, 0.554], ["Ga", 0.4995, 0.8331, 0.5541], ["Ga", 0.5, 0.3332, 0.5548], ["Ga", 0.6675, 0.6664, 0.5541], ["Ga", 0.835, 0.0005, 0.5542], ["Ga", 0.6671, 0.1677, 0.5542], ["Ga", 0.8341, 0.5005, 0.5546], ["Ga", 0.0007, 0.8338, 0.5549], ["Ga", 0.001, 0.3346, 0.5543], ["N", 0.0, 0.5, 0.5404], ["N", 0.1667, 0.8333, 0.5404], ["N", 0.0, 0.0, 0.5404], ["N", 0.1667, 0.3333, 0.5404], ["N", 0.3333, 0.6667, 0.5404], ["N", 0.3333, 0.1667, 0.5404], ["N", 0.5, 0.5, 0.5404], ["N", 0.6667, 0.8333, 0.5404], ["N", 0.5, 0.0, 0.5404], ["N", 0.6667, 0.3333, 0.5404], ["N", 0.8333, 0.6667, 0.5404], ["N", 0.8333, 0.1667, 0.5404], ["Ga", 0.0, 0.5, 0.4978], ["Ga", 0.1667, 0.8333, 0.4978], ["Ga", 0.0, 0.0, 0.4978], ["Ga", 0.1667, 0.3333, 0.4978], ["Ga", 0.3333, 0.6667, 0.4978], ["Ga", 0.3333, 0.1667, 0.4978], ["Ga", 0.5, 0.5, 0.4978], ["Ga", 0.6667, 0.8333, 0.4978], ["Ga", 0.5, 0.0, 0.4978], ["Ga", 0.6667, 0.3333, 0.4978], ["Ga", 0.8333, 0.6667, 0.4978], ["Ga", 0.8333, 0.1667, 0.4978], ["N", 0.1667, 0.6667, 0.4838], ["N", 0.3333, 1.0, 0.4838], ["N", 0.1667, 0.1667, 0.4838], ["N", 0.3333, 0.5, 0.4838], ["N", 0.5, 0.8333, 0.4838], ["N", 0.5, 0.3333, 0.4838], ["N", 0.6667, 0.6667, 0.4838], ["N", 0.8333, 1.0, 0.4838], ["N", 0.6667, 0.1667, 0.4838], ["N", 0.8333, 0.5, 0.4838], ["N", 0.0, 0.8333, 0.4838], ["N", 1.0, 0.3333, 0.4838], ["Ga", 0.1667, 0.6667, 0.4412], ["Ga", 0.3333, 1.0, 0.4412], ["Ga", 0.1667, 0.1667, 0.4412], ["Ga", 0.3333, 0.5, 0.4412], ["Ga", 0.5, 0.8333, 0.4412], ["Ga", 0.5, 0.3333, 0.4412], ["Ga", 0.6667, 0.6667, 0.4412], ["Ga", 0.8333, 1.0, 0.4412], ["Ga", 0.6667, 0.1667, 0.4412], ["Ga", 0.8333, 0.5, 0.4412], ["Ga", 0.0, 0.8333, 0.4412], ["Ga", 1.0, 0.3333, 0.4412], ["N", 0.0, 0.5, 0.4273], ["N", 0.1667, 0.8333, 0.4273], ["N", 0.0, 0.0, 0.4273], ["N", 0.1667, 0.3333, 0.4273], ["N", 0.3333, 0.6667, 0.4273], ["N", 0.3333, 0.1667, 0.4273], ["N", 0.5, 0.5, 0.4273], ["N", 0.6667, 0.8333, 0.4273], ["N", 0.5, 0.0, 0.4273], ["N", 0.6667, 0.3333, 0.4273], ["N", 0.8333, 0.6667, 0.4273], ["N", 0.8333, 0.1667, 0.4273], ["Ga", 0.0, 0.5, 0.3847], ["Ga", 0.1667, 0.8333, 0.3847], ["Ga", 0.0, 0.0, 0.3847], ["Ga", 0.1667, 0.3333, 0.3847], ["Ga", 0.3333, 0.6667, 0.3847], ["Ga", 0.3333, 0.1667, 0.3847], ["Ga", 0.5, 0.5, 0.3847], ["Ga", 0.6667, 0.8333, 0.3847], ["Ga", 0.5, 0.0, 0.3847], ["Ga", 0.6667, 0.3333, 0.3847], ["Ga", 0.8333, 0.6667, 0.3847], ["Ga", 0.8333, 0.1667, 0.3847], ["N", 0.1667, 0.6667, 0.3707], ["N", 0.3333, 1.0, 0.3707], ["N", 0.1667, 0.1667, 0.3707], ["N", 0.3333, 0.5, 0.3707], ["N", 0.5, 0.8333, 0.3707], ["N", 0.5, 0.3333, 0.3707], ["N", 0.6667, 0.6667, 0.3707], ["N", 0.8333, 1.0, 0.3707], ["N", 0.6667, 0.1667, 0.3707], ["N", 0.8333, 0.5, 0.3707], ["N", 0.0, 0.8333, 0.3707], ["N", 1.0, 0.3333, 0.3707], ["H", 0.3333, 1.0, 0.3485], ["H", 0.1667, 0.1667, 0.3485], ["H", 0.3333, 0.5, 0.3485], ["H", 0.5, 0.8333, 0.3485], ["H", 0.6667, 0.6667, 0.3485], ["H", 0.6667, 0.1667, 0.3485], ["H", 0.8333, 0.5, 0.3485], ["H", 0.0, 0.8333, 0.3485], ["H", 1.0, 0.3333, 0.3485], ["Ga", 0.9952, 0.5007, 0.9994], ["Ga", 0.1609, 0.835, 0.9994], ["Ga", 0.0012, 0.0042, 0.9992], ["Ga", 0.1644, 0.3367, 0.9995], ["Ga", 0.3285, 0.6666, 0.0005], ["Ga", 0.3316, 0.1681, 0.0013], ["Ga", 0.4944, 0.4987, 0.0028], ["Ga", 0.6622, 0.8313, 0.9991], ["Ga", 0.4957, 0.9983, 0.999], ["Ga", 0.6638, 0.3333, 0.9988], ["Ga", 0.8315, 0.6671, 0.0006], ["Ga", 0.8289, 0.1665, 0.9995], ["N", 0.1614, 0.6679, 0.0134], ["N", 0.3297, 0.9986, 0.0137], ["N", 0.166, 0.1715, 0.0143], ["N", 0.3278, 0.5011, 0.015], ["N", 0.4964, 0.8325, 0.0141], ["N", 0.4998, 0.3334, 0.0147], ["N", 0.6649, 0.6669, 0.0139], ["N", 0.8306, 0.9995, 0.0128], ["N", 0.6622, 0.1658, 0.0131], ["N", 0.8292, 0.4985, 0.0138], ["N", 0.9973, 0.8366, 0.014], ["N", 0.9948, 0.3337, 0.0136], ["Ga", 0.1659, 0.6669, 0.0562], ["Ga", 0.3331, 0.9994, 0.0562], ["Ga", 0.1666, 0.1676, 0.0565], ["Ga", 0.332, 0.4999, 0.057], ["Ga", 0.4998, 0.8333, 0.0563], ["Ga", 0.5006, 0.3331, 0.0568], ["Ga", 0.6671, 0.6674, 0.0565], ["Ga", 0.8331, 0.9999, 0.0558], ["Ga", 0.666, 0.1666, 0.0559], ["Ga", 0.8328, 0.4994, 0.0563], ["Ga", 0.0002, 0.8342, 0.0564], ["Ga", 0.9994, 0.3335, 0.0561], ["N", 0.0, 0.5, 0.0705], ["N", 0.1667, 0.8333, 0.0705], ["N", 0.0, 0.0, 0.0705], ["N", 0.1667, 0.3333, 0.0705], ["N", 0.3333, 0.6667, 0.0705], ["N", 0.3333, 0.1667, 0.0705], ["N", 0.5, 0.5, 0.0705], ["N", 0.6667, 0.8333, 0.0705], ["N", 0.5, 0.0, 0.0705], ["N", 0.6667, 0.3333, 0.0705], ["N", 0.8333, 0.6667, 0.0705], ["N", 0.8333, 0.1667, 0.0705], ["Ga", 0.0, 0.5, 0.1131], ["Ga", 0.1667, 0.8333, 0.1131], ["Ga", 0.0, 0.0, 0.1131], ["Ga", 0.1667, 0.3333, 0.1131], ["Ga", 0.3333, 0.6667, 0.1131], ["Ga", 0.3333, 0.1667, 0.1131], ["Ga", 0.5, 0.5, 0.1131], ["Ga", 0.6667, 0.8333, 0.1131], ["Ga", 0.5, 0.0, 0.1131], ["Ga", 0.6667, 0.3333, 0.1131], ["Ga", 0.8333, 0.6667, 0.1131], ["Ga", 0.8333, 0.1667, 0.1131], ["N", 0.1667, 0.6667, 0.127], ["N", 0.3333, 1.0, 0.127], ["N", 0.1667, 0.1667, 0.127], ["N", 0.3333, 0.5, 0.127], ["N", 0.5, 0.8333, 0.127], ["N", 0.5, 0.3333, 0.127], ["N", 0.6667, 0.6667, 0.127], ["N", 0.8333, 1.0, 0.127], ["N", 0.6667, 0.1667, 0.127], ["N", 0.8333, 0.5, 0.127], ["N", 0.0, 0.8333, 0.127], ["N", 1.0, 0.3333, 0.127], ["Ga", 0.1667, 0.6667, 0.1696], ["Ga", 0.3333, 1.0, 0.1696], ["Ga", 0.1667, 0.1667, 0.1696], ["Ga", 0.3333, 0.5, 0.1696], ["Ga", 0.5, 0.8333, 0.1696], ["Ga", 0.5, 0.3333, 0.1696], ["Ga", 0.6667, 0.6667, 0.1696], ["Ga", 0.8333, 1.0, 0.1696], ["Ga", 0.6667, 0.1667, 0.1696], ["Ga", 0.8333, 0.5, 0.1696], ["Ga", 0.0, 0.8333, 0.1696], ["Ga", 1.0, 0.3333, 0.1696], ["N", 0.0, 0.5, 0.1836], ["N", 0.1667, 0.8333, 0.1836], ["N", 0.0, 0.0, 0.1836], ["N", 0.1667, 0.3333, 0.1836], ["N", 0.3333, 0.6667, 0.1836], ["N", 0.3333, 0.1667, 0.1836], ["N", 0.5, 0.5, 0.1836], ["N", 0.6667, 0.8333, 0.1836], ["N", 0.5, 0.0, 0.1836], ["N", 0.6667, 0.3333, 0.1836], ["N", 0.8333, 0.6667, 0.1836], ["N", 0.8333, 0.1667, 0.1836], ["Ga", 0.0, 0.5, 0.2262], ["Ga", 0.1667, 0.8333, 0.2262], ["Ga", 0.0, 0.0, 0.2262], ["Ga", 0.1667, 0.3333, 0.2262], ["Ga", 0.3333, 0.6667, 0.2262], ["Ga", 0.3333, 0.1667, 0.2262], ["Ga", 0.5, 0.5, 0.2262], ["Ga", 0.6667, 0.8333, 0.2262], ["Ga", 0.5, 0.0, 0.2262], ["Ga", 0.6667, 0.3333, 0.2262], ["Ga", 0.8333, 0.6667, 0.2262], ["Ga", 0.8333, 0.1667, 0.2262], ["N", 0.1667, 0.6667, 0.2401], ["N", 0.3333, 1.0, 0.2401], ["N", 0.1667, 0.1667, 0.2401], ["N", 0.3333, 0.5, 0.2401], ["N", 0.5, 0.8333, 0.2401], ["N", 0.5, 0.3333, 0.2401], ["N", 0.6667, 0.6667, 0.2401], ["N", 0.8333, 1.0, 0.2401], ["N", 0.6667, 0.1667, 0.2401], ["N", 0.8333, 0.5, 0.2401], ["N", 0.0, 0.8333, 0.2401], ["N", 1.0, 0.3333, 0.2401], ["H", 0.3333, 1.0, 0.2623], ["H", 0.1667, 0.1667, 0.2623], ["H", 0.3333, 0.5, 0.2623], ["H", 0.5, 0.8333, 0.2623], ["H", 0.6667, 0.6667, 0.2623], ["H", 0.6667, 0.1667, 0.2623], ["H", 0.8333, 0.5, 0.2623], ["H", 0.0, 0.8333, 0.2623], ["H", 1.0, 0.3333, 0.2623], ["O", 0.4951, 0.5436, 0.6482], ["Ti", 0.6812, 0.0103, 0.6642], ["O", 0.199, 0.9731, 0.8567], ["O", 0.4282, 0.5568, 0.8616], ["O", 0.0035, 0.6666, 0.8584], ["O", 0.2952, 0.7773, 0.8603], ["O", 0.7132, 0.9281, 0.8005], ["O", 0.6875, 0.3634, 0.65], ["O", 0.4874, 0.6185, 0.6991], ["O", 0.693, 0.8236, 0.7452], ["O", 0.4837, 0.8119, 0.913], ["O", 0.6983, 0.5065, 0.8616], ["O", 0.1222, 0.4986, 0.8123], ["Sc", 0.4968, 0.3484, 0.9401], ["O", 0.9511, 0.2037, 0.8001], ["Ti", 0.685, 0.3258, 0.7957], ["O", 0.3121, 0.8138, 0.7007], ["O", 0.5217, 0.0111, 0.6508], ["Sc", 0.0504, 0.1956, 0.7622], ["O", 0.6945, 0.0135, 0.7021], ["O", 0.1394, 0.349, 0.9598], ["Ti", 0.0134, 0.3314, 0.8308], ["O", 0.6599, 0.3354, 0.9578], ["O", 0.2814, 0.9542, 0.9066], ["Ti", 0.1734, 0.6707, 0.6797], ["Ti", 0.8609, 0.5004, 0.8513], ["Sc", 0.6743, 0.6889, 0.6739], ["O", 0.6928, 0.1595, 0.9066], ["O", 0.8448, 0.8506, 0.6954], ["O", 0.0905, 0.1036, 0.9041], ["O", 0.8273, 0.4804, 0.8126], ["Sc", 0.6777, 0.1316, 0.8635], ["Sc", 0.6529, 0.9876, 0.9344], ["O", 0.67, 0.8502, 0.6493], ["Sc", 0.9981, 0.3303, 0.6788], ["O", 0.9902, 0.5086, 0.958], ["O", 0.0176, 0.6721, 0.694], ["Ti", 0.505, 0.4618, 0.7161], ["O", 0.2987, 0.5117, 0.9123], ["Sc", 0.0075, 0.8411, 0.6775], ["O", 0.5103, 0.142, 0.8615], ["Ti", 0.1715, 0.8153, 0.8751], ["O", 0.6167, 0.9153, 0.8558], ["Sc", 0.5239, 0.4891, 0.8353], ["O", 0.2872, 0.9607, 0.7564], ["O", 0.1908, 0.4069, 0.7592], ["Ti", 0.3544, 0.136, 0.8715], ["Sc", 0.1956, 0.0437, 0.9345], ["O", 0.1559, 0.8405, 0.958], ["Ti", 0.8338, 0.9594, 0.7262], ["O", 0.0014, 0.348, 0.9153], ["Ti", 0.735, 0.8622, 0.839], ["O", 0.3335, 0.1554, 0.6522], ["O", 0.8448, 0.5216, 0.91], ["Ti", 0.3115, 0.1042, 0.736], ["O", 0.6507, 0.6893, 0.8182], ["O", 0.1787, 0.5116, 0.694], ["O", 0.9575, 0.797, 0.9069], ["O", 0.8704, 0.3331, 0.8553], ["Sc", 0.3593, 0.011, 0.6756], ["O", 0.7311, 0.3107, 0.7607], ["O", 0.7474, 0.7695, 0.8754], ["O", 0.9842, 0.0045, 0.7468], ["Ti", 0.7538, 0.6244, 0.8951], ["Sc", 0.9915, 0.1687, 0.9359], ["O", 0.5296, 0.3544, 0.7994], ["Sc", 0.6936, 0.1819, 0.726], ["O", 0.1463, 0.6673, 0.9153], ["O", 0.3142, 0.6563, 0.9597], ["O", 0.1789, 0.3338, 0.6509], ["O", 0.4661, 0.3016, 0.7393], ["O", 0.8194, 0.163, 0.9584], ["Sc", 0.3224, 0.8323, 0.9356], ["O", 0.5877, 0.0227, 0.7601], ["O", 0.3122, 0.6506, 0.6507], ["Ti", 0.2599, 0.5387, 0.7855], ["O", 0.3437, 0.1756, 0.9614], ["Sc", 0.4841, 0.644, 0.9384], ["O", 0.0471, 0.0197, 0.6518], ["O", 0.4673, 0.0882, 0.7145], ["O", 0.0009, 0.4958, 0.6524], ["O", 0.8359, 0.3296, 0.6992], ["Ti", 0.7424, 0.0879, 0.7839], ["Sc", 0.5801, 0.7249, 0.7781], ["Ti", 0.9835, 0.6712, 0.9358], ["O", 0.1843, 0.8373, 0.6528], ["O", 0.4671, 0.4842, 0.9633], ["Sc", 0.2864, 0.3692, 0.8806], ["O", 0.3863, 0.7173, 0.7705], ["Sc", 0.441, 0.7398, 0.8723], ["O", 0.6714, 0.5261, 0.6988], ["Ti", 0.9264, 0.9493, 0.8894], ["O", 0.598, 0.5542, 0.9154], ["O", 0.6886, 0.1749, 0.8132], ["Ti", 0.3416, 0.5184, 0.6736], ["Ti", 0.1765, 0.1803, 0.6756], ["O", 0.2454, 0.1932, 0.7658], ["O", 0.383, 0.4864, 0.8017], ["O", 0.509, 0.5356, 0.7532], ["Ti", 0.4043, 0.3628, 0.7738], ["O", 0.3719, 0.2902, 0.8517], ["O", 0.8402, 0.1621, 0.6498], ["Ti", 0.1469, 0.4932, 0.9336], ["O", 0.8268, 0.9991, 0.912], ["O", 0.2034, 0.0397, 0.7011], ["Sc", 0.4036, 0.8863, 0.7415], ["O", 0.8417, 0.6846, 0.6517], ["O", 0.6374, 0.8174, 0.9592], ["Sc", 0.8228, 0.4858, 0.6772], ["O", 0.0353, 0.0395, 0.96], ["O", 0.1235, 0.3147, 0.8549], ["O", 0.8636, 0.6707, 0.9612], ["O", 0.4904, 0.9785, 0.9589], ["O", 0.3636, 0.2418, 0.9063], ["O", 0.909, 0.9948, 0.851], ["Sc", 0.812, 0.3309, 0.9314], ["O", 0.8479, 0.138, 0.7475], ["O", 0.3378, 0.3532, 0.6941], ["O", 0.0453, 0.1864, 0.6977]]}, "structure_after_r2scan": {"lattice_angstrom": [[9.567, 5.524, 0.0], [-9.567, 5.524, 0.0], [0.0, 0.0, 45.931]], "sites_fractional": [["Ga", 0.0004, 0.4988, 0.6121], ["Ga", 0.1698, 0.8325, 0.6118], ["Ga", 0.0066, 0.0019, 0.6121], ["Ga", 0.1696, 0.3324, 0.6101], ["Ga", 0.3322, 0.6641, 0.6109], ["Ga", 0.3362, 0.1664, 0.6127], ["Ga", 0.4991, 0.4999, 0.6097], ["Ga", 0.6681, 0.8315, 0.6084], ["Ga", 0.5026, 0.0009, 0.6095], ["Ga", 0.6688, 0.3351, 0.6118], ["Ga", 0.836, 0.6658, 0.611], ["Ga", 0.8371, 0.1679, 0.6091], ["N", 0.1663, 0.6658, 0.5973], ["N", 0.3353, 0.9995, 0.5974], ["N", 0.1706, 0.1668, 0.597], ["N", 0.3323, 0.4994, 0.5959], ["N", 0.4997, 0.8316, 0.5968], ["N", 0.5002, 0.3328, 0.5974], ["N", 0.6697, 0.666, 0.5965], ["N", 0.8383, 0.9997, 0.5969], ["N", 0.6692, 0.1674, 0.5966], ["N", 0.8369, 0.5013, 0.5968], ["N", 0.0035, 0.834, 0.5978], ["N", 0.0031, 0.3342, 0.597], ["Ga", 0.1661, 0.6665, 0.5548], ["Ga", 0.3331, 0.0001, 0.5547], ["Ga", 0.1675, 0.1666, 0.5546], ["Ga", 0.333, 0.4999, 0.554], ["Ga", 0.4992, 0.8328, 0.5542], ["Ga", 0.4997, 0.3327, 0.5549], ["Ga", 0.6674, 0.6661, 0.5541], ["Ga", 0.835, 0.0003, 0.5543], ["Ga", 0.6669, 0.1674, 0.5543], ["Ga", 0.834, 0.5003, 0.5547], ["Ga", 0.0006, 0.8335, 0.555], ["Ga", 0.0009, 0.3343, 0.5544], ["N", 0.0, 0.5, 0.5404], ["N", 0.1667, 0.8333, 0.5404], ["N", 0.0, 0.0, 0.5404], ["N", 0.1667, 0.3333, 0.5404], ["N", 0.3333, 0.6667, 0.5404], ["N", 0.3333, 0.1667, 0.5404], ["N", 0.5, 0.5, 0.5404], ["N", 0.6667, 0.8333, 0.5404], ["N", 0.5, 0.0, 0.5404], ["N", 0.6667, 0.3333, 0.5404], ["N", 0.8333, 0.6667, 0.5404], ["N", 0.8333, 0.1667, 0.5404], ["Ga", 0.0, 0.5, 0.4978], ["Ga", 0.1667, 0.8333, 0.4978], ["Ga", 0.0, 0.0, 0.4978], ["Ga", 0.1667, 0.3333, 0.4978], ["Ga", 0.3333, 0.6667, 0.4978], ["Ga", 0.3333, 0.1667, 0.4978], ["Ga", 0.5, 0.5, 0.4978], ["Ga", 0.6667, 0.8333, 0.4978], ["Ga", 0.5, 0.0, 0.4978], ["Ga", 0.6667, 0.3333, 0.4978], ["Ga", 0.8333, 0.6667, 0.4978], ["Ga", 0.8333, 0.1667, 0.4978], ["N", 0.1667, 0.6667, 0.4838], ["N", 0.3333, 1.0, 0.4838], ["N", 0.1667, 0.1667, 0.4838], ["N", 0.3333, 0.5, 0.4838], ["N", 0.5, 0.8333, 0.4838], ["N", 0.5, 0.3333, 0.4838], ["N", 0.6667, 0.6667, 0.4838], ["N", 0.8333, 1.0, 0.4838], ["N", 0.6667, 0.1667, 0.4838], ["N", 0.8333, 0.5, 0.4838], ["N", 0.0, 0.8333, 0.4838], ["N", 1.0, 0.3333, 0.4838], ["Ga", 0.1667, 0.6667, 0.4412], ["Ga", 0.3333, 1.0, 0.4412], ["Ga", 0.1667, 0.1667, 0.4412], ["Ga", 0.3333, 0.5, 0.4412], ["Ga", 0.5, 0.8333, 0.4412], ["Ga", 0.5, 0.3333, 0.4412], ["Ga", 0.6667, 0.6667, 0.4412], ["Ga", 0.8333, 1.0, 0.4412], ["Ga", 0.6667, 0.1667, 0.4412], ["Ga", 0.8333, 0.5, 0.4412], ["Ga", 0.0, 0.8333, 0.4412], ["Ga", 1.0, 0.3333, 0.4412], ["N", 0.0, 0.5, 0.4273], ["N", 0.1667, 0.8333, 0.4273], ["N", 0.0, 0.0, 0.4273], ["N", 0.1667, 0.3333, 0.4273], ["N", 0.3333, 0.6667, 0.4273], ["N", 0.3333, 0.1667, 0.4273], ["N", 0.5, 0.5, 0.4273], ["N", 0.6667, 0.8333, 0.4273], ["N", 0.5, 0.0, 0.4273], ["N", 0.6667, 0.3333, 0.4273], ["N", 0.8333, 0.6667, 0.4273], ["N", 0.8333, 0.1667, 0.4273], ["Ga", 0.0, 0.5, 0.3847], ["Ga", 0.1667, 0.8333, 0.3847], ["Ga", 0.0, 0.0, 0.3847], ["Ga", 0.1667, 0.3333, 0.3847], ["Ga", 0.3333, 0.6667, 0.3847], ["Ga", 0.3333, 0.1667, 0.3847], ["Ga", 0.5, 0.5, 0.3847], ["Ga", 0.6667, 0.8333, 0.3847], ["Ga", 0.5, 0.0, 0.3847], ["Ga", 0.6667, 0.3333, 0.3847], ["Ga", 0.8333, 0.6667, 0.3847], ["Ga", 0.8333, 0.1667, 0.3847], ["N", 0.1667, 0.6667, 0.3707], ["N", 0.3333, 1.0, 0.3707], ["N", 0.1667, 0.1667, 0.3707], ["N", 0.3333, 0.5, 0.3707], ["N", 0.5, 0.8333, 0.3707], ["N", 0.5, 0.3333, 0.3707], ["N", 0.6667, 0.6667, 0.3707], ["N", 0.8333, 1.0, 0.3707], ["N", 0.6667, 0.1667, 0.3707], ["N", 0.8333, 0.5, 0.3707], ["N", 0.0, 0.8333, 0.3707], ["N", 1.0, 0.3333, 0.3707], ["H", 0.3333, 1.0, 0.3485], ["H", 0.1667, 0.1667, 0.3485], ["H", 0.3333, 0.5, 0.3485], ["H", 0.5, 0.8333, 0.3485], ["H", 0.6667, 0.6667, 0.3485], ["H", 0.6667, 0.1667, 0.3485], ["H", 0.8333, 0.5, 0.3485], ["H", 0.0, 0.8333, 0.3485], ["H", 1.0, 0.3333, 0.3485], ["Ga", 0.9965, 0.5, 0.9995], ["Ga", 0.1627, 0.8348, 0.9998], ["Ga", 0.0028, 0.0041, 0.9994], ["Ga", 0.1657, 0.3362, 0.9994], ["Ga", 0.3295, 0.666, 0.0006], ["Ga", 0.3328, 0.1675, 0.0015], ["Ga", 0.4955, 0.4978, 0.0027], ["Ga", 0.6629, 0.8304, 0.9994], ["Ga", 0.4971, 0.9978, 0.9991], ["Ga", 0.6653, 0.3325, 0.9989], ["Ga", 0.8332, 0.6672, 0.0009], ["Ga", 0.83, 0.1656, 0.9995], ["N", 0.1626, 0.6674, 0.0135], ["N", 0.3314, 0.9985, 0.0138], ["N", 0.1676, 0.1716, 0.0143], ["N", 0.3292, 0.5006, 0.0148], ["N", 0.4973, 0.8319, 0.0142], ["N", 0.5013, 0.3331, 0.0146], ["N", 0.6659, 0.666, 0.0139], ["N", 0.8318, 0.999, 0.0128], ["N", 0.6637, 0.1653, 0.0132], ["N", 0.8306, 0.4982, 0.0139], ["N", 0.999, 0.8367, 0.0142], ["N", 0.9962, 0.3331, 0.0134], ["Ga", 0.166, 0.6668, 0.0562], ["Ga", 0.3333, 0.9994, 0.0563], ["Ga", 0.1668, 0.1677, 0.0565], ["Ga", 0.332, 0.4999, 0.0569], ["Ga", 0.4997, 0.8333, 0.0563], ["Ga", 0.5008, 0.3331, 0.0568], ["Ga", 0.6671, 0.6672, 0.0565], ["Ga", 0.8332, 0.9998, 0.0558], ["Ga", 0.6661, 0.1665, 0.056], ["Ga", 0.8329, 0.4993, 0.0563], ["Ga", 0.0003, 0.8343, 0.0565], ["Ga", 0.9995, 0.3334, 0.0561], ["N", 0.0, 0.5, 0.0705], ["N", 0.1667, 0.8333, 0.0705], ["N", 0.0, 0.0, 0.0705], ["N", 0.1667, 0.3333, 0.0705], ["N", 0.3333, 0.6667, 0.0705], ["N", 0.3333, 0.1667, 0.0705], ["N", 0.5, 0.5, 0.0705], ["N", 0.6667, 0.8333, 0.0705], ["N", 0.5, 0.0, 0.0705], ["N", 0.6667, 0.3333, 0.0705], ["N", 0.8333, 0.6667, 0.0705], ["N", 0.8333, 0.1667, 0.0705], ["Ga", 0.0, 0.5, 0.1131], ["Ga", 0.1667, 0.8333, 0.1131], ["Ga", 0.0, 0.0, 0.1131], ["Ga", 0.1667, 0.3333, 0.1131], ["Ga", 0.3333, 0.6667, 0.1131], ["Ga", 0.3333, 0.1667, 0.1131], ["Ga", 0.5, 0.5, 0.1131], ["Ga", 0.6667, 0.8333, 0.1131], ["Ga", 0.5, 0.0, 0.1131], ["Ga", 0.6667, 0.3333, 0.1131], ["Ga", 0.8333, 0.6667, 0.1131], ["Ga", 0.8333, 0.1667, 0.1131], ["N", 0.1667, 0.6667, 0.127], ["N", 0.3333, 1.0, 0.127], ["N", 0.1667, 0.1667, 0.127], ["N", 0.3333, 0.5, 0.127], ["N", 0.5, 0.8333, 0.127], ["N", 0.5, 0.3333, 0.127], ["N", 0.6667, 0.6667, 0.127], ["N", 0.8333, 1.0, 0.127], ["N", 0.6667, 0.1667, 0.127], ["N", 0.8333, 0.5, 0.127], ["N", 0.0, 0.8333, 0.127], ["N", 1.0, 0.3333, 0.127], ["Ga", 0.1667, 0.6667, 0.1696], ["Ga", 0.3333, 1.0, 0.1696], ["Ga", 0.1667, 0.1667, 0.1696], ["Ga", 0.3333, 0.5, 0.1696], ["Ga", 0.5, 0.8333, 0.1696], ["Ga", 0.5, 0.3333, 0.1696], ["Ga", 0.6667, 0.6667, 0.1696], ["Ga", 0.8333, 1.0, 0.1696], ["Ga", 0.6667, 0.1667, 0.1696], ["Ga", 0.8333, 0.5, 0.1696], ["Ga", 0.0, 0.8333, 0.1696], ["Ga", 1.0, 0.3333, 0.1696], ["N", 0.0, 0.5, 0.1836], ["N", 0.1667, 0.8333, 0.1836], ["N", 0.0, 0.0, 0.1836], ["N", 0.1667, 0.3333, 0.1836], ["N", 0.3333, 0.6667, 0.1836], ["N", 0.3333, 0.1667, 0.1836], ["N", 0.5, 0.5, 0.1836], ["N", 0.6667, 0.8333, 0.1836], ["N", 0.5, 0.0, 0.1836], ["N", 0.6667, 0.3333, 0.1836], ["N", 0.8333, 0.6667, 0.1836], ["N", 0.8333, 0.1667, 0.1836], ["Ga", 0.0, 0.5, 0.2262], ["Ga", 0.1667, 0.8333, 0.2262], ["Ga", 0.0, 0.0, 0.2262], ["Ga", 0.1667, 0.3333, 0.2262], ["Ga", 0.3333, 0.6667, 0.2262], ["Ga", 0.3333, 0.1667, 0.2262], ["Ga", 0.5, 0.5, 0.2262], ["Ga", 0.6667, 0.8333, 0.2262], ["Ga", 0.5, 0.0, 0.2262], ["Ga", 0.6667, 0.3333, 0.2262], ["Ga", 0.8333, 0.6667, 0.2262], ["Ga", 0.8333, 0.1667, 0.2262], ["N", 0.1667, 0.6667, 0.2401], ["N", 0.3333, 1.0, 0.2401], ["N", 0.1667, 0.1667, 0.2401], ["N", 0.3333, 0.5, 0.2401], ["N", 0.5, 0.8333, 0.2401], ["N", 0.5, 0.3333, 0.2401], ["N", 0.6667, 0.6667, 0.2401], ["N", 0.8333, 1.0, 0.2401], ["N", 0.6667, 0.1667, 0.2401], ["N", 0.8333, 0.5, 0.2401], ["N", 0.0, 0.8333, 0.2401], ["N", 1.0, 0.3333, 0.2401], ["H", 0.3333, 1.0, 0.2623], ["H", 0.1667, 0.1667, 0.2623], ["H", 0.3333, 0.5, 0.2623], ["H", 0.5, 0.8333, 0.2623], ["H", 0.6667, 0.6667, 0.2623], ["H", 0.6667, 0.1667, 0.2623], ["H", 0.8333, 0.5, 0.2623], ["H", 0.0, 0.8333, 0.2623], ["H", 1.0, 0.3333, 0.2623], ["O", 0.4907, 0.536, 0.6482], ["Ti", 0.6777, 0.002, 0.664], ["O", 0.187, 0.9605, 0.8581], ["O", 0.425, 0.5407, 0.8619], ["O", 0.9893, 0.6508, 0.8588], ["O", 0.2792, 0.7601, 0.8623], ["O", 0.6998, 0.911, 0.8017], ["O", 0.6838, 0.3525, 0.6502], ["O", 0.4828, 0.6082, 0.6993], ["O", 0.6801, 0.8086, 0.746], ["O", 0.4835, 0.8079, 0.9136], ["O", 0.691, 0.4856, 0.8623], ["O", 0.1138, 0.4784, 0.8112], ["Sc", 0.4982, 0.3435, 0.9401], ["O", 0.9437, 0.1838, 0.8], ["Ti", 0.6662, 0.307, 0.795], ["O", 0.3066, 0.8029, 0.7005], ["O", 0.518, 0.0034, 0.651], ["Sc", 0.0417, 0.1734, 0.7618], ["O", 0.689, 0.0002, 0.702], ["O", 0.1428, 0.3469, 0.9594], ["Ti", 0.0064, 0.312, 0.8306], ["O", 0.661, 0.3304, 0.958], ["O", 0.2819, 0.9518, 0.9068], ["Ti", 0.1679, 0.6609, 0.6793], ["Ti", 0.8521, 0.4847, 0.849], ["Sc", 0.6677, 0.6772, 0.6738], ["O", 0.697, 0.1513, 0.9059], ["O", 0.8363, 0.8357, 0.6957], ["O", 0.0914, 0.1034, 0.9039], ["O", 0.8094, 0.4649, 0.8109], ["Sc", 0.67, 0.1117, 0.8632], ["Sc", 0.6531, 0.9816, 0.9345], ["O", 0.6681, 0.8431, 0.6493], ["Sc", 0.9936, 0.3203, 0.6789], ["O", 0.9932, 0.5051, 0.9584], ["O", 0.0122, 0.6625, 0.6938], ["Ti", 0.4988, 0.452, 0.7162], ["O", 0.3011, 0.5171, 0.9109], ["Sc", 0.0018, 0.8313, 0.6776], ["O", 0.5028, 0.1234, 0.8621], ["Ti", 0.1567, 0.8016, 0.8767], ["O", 0.5971, 0.8864, 0.8571], ["Sc", 0.518, 0.4726, 0.8352], ["O", 0.2796, 0.9393, 0.7561], ["O", 0.2084, 0.3807, 0.7607], ["Ti", 0.3474, 0.1201, 0.8725], ["Sc", 0.1965, 0.0409, 0.9347], ["O", 0.1596, 0.8394, 0.9586], ["Ti", 0.8201, 0.9405, 0.7265], ["O", 0.0031, 0.345, 0.9153], ["Ti", 0.7225, 0.8469, 0.8401], ["O", 0.3276, 0.1455, 0.6525], ["O", 0.8436, 0.515, 0.9118], ["Ti", 0.3028, 0.085, 0.7365], ["O", 0.6478, 0.6745, 0.8192], ["O", 0.174, 0.5018, 0.6941], ["O", 0.9728, 0.7942, 0.907], ["O", 0.8639, 0.3199, 0.8539], ["Sc", 0.3543, 0.0007, 0.6758], ["O", 0.7146, 0.2956, 0.76], ["O", 0.766, 0.7638, 0.874], ["O", 0.9711, 0.9833, 0.7472], ["Ti", 0.7562, 0.6111, 0.8944], ["Sc", 0.9927, 0.1652, 0.9358], ["O", 0.5117, 0.3361, 0.7989], ["Sc", 0.6874, 0.1678, 0.7261], ["O", 0.146, 0.665, 0.916], ["O", 0.3149, 0.6527, 0.9599], ["O", 0.1733, 0.3246, 0.651], ["O", 0.4486, 0.2857, 0.739], ["O", 0.8204, 0.1591, 0.9584], ["Sc", 0.3247, 0.8314, 0.9357], ["O", 0.5815, 0.007, 0.76], ["O", 0.3065, 0.641, 0.6507], ["Ti", 0.2565, 0.5225, 0.7856], ["O", 0.3457, 0.1728, 0.9617], ["Sc", 0.4863, 0.641, 0.9387], ["O", 0.0414, 0.0119, 0.6521], ["O", 0.4622, 0.0749, 0.7149], ["O", 0.9971, 0.4875, 0.6525], ["O", 0.8323, 0.3186, 0.6998], ["Ti", 0.7336, 0.071, 0.7844], ["Sc", 0.5716, 0.7043, 0.7795], ["Ti", 0.9852, 0.6711, 0.9363], ["O", 0.1792, 0.829, 0.6528], ["O", 0.4696, 0.481, 0.9632], ["Sc", 0.2827, 0.3558, 0.8813], ["O", 0.3776, 0.699, 0.7704], ["Sc", 0.4174, 0.7118, 0.8749], ["O", 0.6649, 0.5138, 0.6988], ["Ti", 0.9262, 0.9484, 0.8885], ["O", 0.6016, 0.5518, 0.9148], ["O", 0.678, 0.1596, 0.8127], ["Ti", 0.3362, 0.5082, 0.6736], ["Ti", 0.1719, 0.1708, 0.6759], ["O", 0.2333, 0.1645, 0.7664], ["O", 0.3861, 0.4867, 0.8023], ["O", 0.5061, 0.5222, 0.7535], ["Ti", 0.3834, 0.3448, 0.7726], ["O", 0.3651, 0.2748, 0.8525], ["O", 0.8369, 0.155, 0.65], ["Ti", 0.1477, 0.4913, 0.9339], ["O", 0.827, 0.9873, 0.9132], ["O", 0.197, 0.0275, 0.7013], ["Sc", 0.3983, 0.8692, 0.7414], ["O", 0.8365, 0.6756, 0.6518], ["O", 0.6369, 0.813, 0.9597], ["Sc", 0.8177, 0.4752, 0.6775], ["O", 0.038, 0.0388, 0.9602], ["O", 0.1207, 0.3042, 0.855], ["O", 0.8656, 0.6715, 0.9617], ["O", 0.4921, 0.9758, 0.9592], ["O", 0.3634, 0.2351, 0.9068], ["O", 0.8876, 0.0023, 0.8529], ["Sc", 0.8127, 0.3249, 0.9313], ["O", 0.841, 0.1236, 0.7477], ["O", 0.3326, 0.3451, 0.6935], ["O", 0.0435, 0.1793, 0.6987]]}, "definitions": "The barrier for holes is the channel's valence edge less the insulator's, and that for electrons is the insulator's conduction edge less the channel's. By our own rule, the glass's valence edge passes over one filled level for every 20 anions, which in oxides usually puts it 0.2 to 0.7 eV under the highest, and with nitrogen can put it further. Its conduction edge passes over up to as many empty levels that are spread over fewer than ten atoms.", "run_times": ["r²SCAN and HSE06 on the channel's crystal (4 atoms): 11 s on 16 vCPUs (Intel Xeon).", "melt, quench and vibrations of the glass with PET-MAD, 6 runs (110 atoms): 2,311 to 3,301 s each on 4 vCPUs (AMD EPYC).", "r²SCAN relaxation of the glass in the DFT code, 6 runs (110 atoms): 186 to 826 s each on 16 vCPUs (AMD EPYC, Intel Xeon).", "levels of the glass in the DFT code, once with HSE06 and twice with dielectric-dependent PBE0, 6 runs (110 atoms): 238 to 871 s each on 16 vCPUs (AMD EPYC, Intel Xeon).", "melt and quench of the insulator on the channel with PET-MAD, 10 runs (287 atoms): 750 to 1,687 s each on 16 vCPUs (AMD EPYC, Intel Xeon).", "r²SCAN relaxation of the stack in the DFT code, 10 runs (377 atoms): 358 to 1,179 s each on 16 vCPUs (AMD EPYC, Intel Xeon)."]}